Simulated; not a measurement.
{"formula": "HgZn2S3", "space_group": "Fdd2", "property": "point defect", "of": {"defect": "Hg on Zn's site", "site": ["Zn", "8a", 0, 0, 0.4993]}, "method": {"name": "r²SCAN supercell at one k-point, searched from several starting structures in PBEsol, corrected for its size, and set against HSE06's band edges", "program": "VASP 6.6.1, with our DFT code for the band edges and the permittivity, and pydefect 0.10.1 for the correction"}, "notes": ["An electron that might trap itself beside it wasn't sought. Only the nearest neighbours are listed, so longer bonds may be left out.", "The remaining notes are on the crystal's structure and ground state.", "The gap in r²SCAN is typically 20 to 30% too narrow, by our tests."], "values": {"host_band_gap_eV": 2.11, "stable_charges": [0], "transition_levels": [], "formation_energy_with_fermi_level_at_valence_band_top_eV": {"+2": 0.77, "0": 0.1}, "formation_energy_with_fermi_level_in_mid_gap_eV": 0.1, "growth_for_these_energies": {"favours_the_defect": "most", "chemical_potentials_from_elements_at_0_K_eV": {"Hg": 0.0, "Zn": -1.48}, "in_equilibrium_with": ["the phases into which the crystal would decompose, in its place", "solid HgS from the Materials Project", "solid ZnS from the Materials Project"]}}, "structure": {"cell": {"a": 7.88, "b": 23.652, "c": 11.056}, "sites": [["Hg", "16b", 0.0033, 0.1707, 0], ["Zn", "8a", 0, 0, 0.4993], ["Zn", "8a", 0, 0, 0.9994], ["Zn", "16b", 0.0003, 0.165, 0.4996], ["S", "16b", 0.0012, 0.2584, 0.1338], ["S", "16b", 0.0161, 0.4207, 0.6224], ["S", "16b", 0.0174, 0.0824, 0.617]], "relaxed_in": "r²SCAN", "starting_structure": "a calculated one from the Alexandria database"}, "ground_state": {"method": "r²SCAN", "program": "our DFT code", "energy_above_hull_meV_per_atom": 21, "magnetic_order": "none"}, "notes_on_the_results": {"notes": ["Charges from +2 to −2 were calculated, in a supercell of 72 atoms whose images lie 11.1 Å apart. There, at one mean-value k-point, away from Γ, VASP relaxed 19 defect structures with PBEsol, and then, with r²SCAN, the best at each charge that the defect held. A relaxation stops, often at its first step in the second functional, once it is predicted to gain under 4 meV more in the first or 8 meV in the second, and that gain is counted. One that runs out of steps may have up to 50 meV left. The size correction (after Kumagai and Oba) uses a static permittivity of 11.5 to 12.2 by axis. Of three sites it is on the one that is lowest at a charge of 0, by 0.08 and 0.13 eV in PBEsol. Its other charges were started only there, and on another site its levels may differ.", "Aligned by the mean electrostatic potential, HSE06's valence-band top lies 0.41 eV below r²SCAN's, and its conduction-band bottom 0.23 eV above r²SCAN's, whose gap is 1.46 eV with the supercell's settings. These values leave out spin–orbit coupling, which hardly changes the ground state's gap. Unless it is said below, a deep level stays put while those edges move, so its depth changes by that edge's shift.", "The defect is neutral at every Fermi level, with no level in the gap. No positive state was found to be stable in the gap (though the crossing (+2/0) lies only 0.33 eV inside the valence band).", "At a charge of 0, it has 4 S at 2.56 Å, where Zn had 4 S at 2.36 Å.", "At a charge of +2 it or the atoms near it can rearrange, but the best such structure that was found misses being stable by 0.67 eV where it comes nearest: it has 4 S at 2.37 to 2.88 Å, where Zn had 4 S at 2.36 Å, and lies 0.9 Å off the site, and 2 S atoms have moved 1.0 Å off their sites, and two S have formed a bond of 2.11 Å.", "These energies put the crystal 21 meV per atom above its competing phases of other formulas, which is within the functional's error, so it is taken as level with them, which narrows the chemical potentials' range or fixes them."], "on_the_method": {"known_error": "This sort of defect wasn't checked systematically, but donors' levels deeper than 0.1 eV were 0.4 eV from measured ones on average, and anion vacancies' 0.6 eV; formation energies were 0.5 eV off for Schottky and Frenkel pairs, nearly all in halides, and a like calculation of neutral oxygen vacancies was 0.8 eV off."}}, "run_times": {"this_property": ["Our DFT code, r²SCAN single point (24 atoms, 25 k-points): 24 s on 4 vCPUs (AMD EPYC).", "Our DFT code, HSE06 single point (24 atoms, 32 k-points): 2.3 min on 32 vCPUs (AMD EPYC).", "Our DFT code, r²SCAN single point with band energies (24 atoms, 48 k-points, bands at 4 k-points): 37 s on 4 vCPUs (AMD EPYC).", "Our DFT code, r²SCAN DFPT Γ-point phonons, permittivity and Born charges with their ground state (24 atoms, 48 k-points, further k-points of its own for the field's response): 6.1 min on 16 vCPUs (AMD EPYC).", "pydefect, finite-size charge corrections, 15 runs: 2 to 3 s each on 4 vCPUs, summing to 34 s.", "Its runs, timed or not, include those on the perfect crystal, and any on an element, but not those behind its hull of competing phases."]}}